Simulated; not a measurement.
{"formula": "ZrGeO4", "space_group": "I4_1/a", "property": "surface energy and band edges", "of": {"face": "(0 0 1)", "termination": "2 O, with ZrGe at 0.86 Å beneath it as cut"}, "method": {"name": "r²SCAN on a slab, with HSE06 for the band edges that are marked so", "program": "dft", "known_error": "In our tests on ten faces, ionisation energies were on average 0.4 eV off in HSE06 and 0.8 in r²SCAN, and up to 1.1 and 1.7 too low (MgO), and seven faces' affinities 0.3 and 0.4 eV off on average, and up to 0.9 and 1.2; the surface energy is untested."}, "notes": ["The band edges are the crystal's own, and leave out the face's states in the gap.", "The cut breaks 16.8 Zr–O (2.28 Å) bonds per nm², for the two new faces together.", "The slab is bare and stoichiometric. A learned potential (PET-OMat) chose its cut and starting positions, from which r²SCAN relaxed it, with its middle held. A reconstruction may have been missed.", "The remaining notes are on the crystal's structure and ground state.", "The gap in r²SCAN is typically 20 to 30% too narrow, by our tests."], "structure": {"origin_choice": 2, "cell": {"a": 4.873, "c": 10.594}, "sites": [["Zr", "4a", 0, 0.25, 0.125], ["Ge", "4b", 0, 0.25, 0.625], ["O", "16f", 0.1721, 0.0165, 0.2934]], "relaxed_in": "r²SCAN", "starting_structure": "a measured one from the Crystallography Open Database", "slab": {"atoms": 36, "thickness_A": 15.9, "surface_cell": {"a": 4.87, "b": 4.87, "gamma": 90.0}}}, "values": {"surface_energy_J_per_m2": 1.15, "ionisation_energy_eV": 7.95, "electron_affinity_eV": 3.36, "ionisation_energy_hse06_eV": 8.75, "electron_affinity_hse06_eV": 2.97, "gap_at_face_eV": 4.49, "filled_surface_states_above_valence_top_eV": 0.11, "tensile_surface_stress_averaged_over_directions_N_per_m": 3.4, "outer_atoms_move_out_from_slab_middle_A": {"O": 0.01}}, "ground_state": {"method": "r²SCAN", "program": "dft", "energy_above_hull_meV_per_atom": 0, "magnetic_order": "none"}, "run_times": {"this_property": ["The learned potential PET-OMat, first guess at the structure, which DFT may not use (12 atoms): 11 s on 4 vCPUs (AMD EPYC).", "The learned potential PET-OMat, screening and relaxations of candidate slabs, 3 runs (at most 128 atoms): from 80 s (1 face) to 6.5 min (12 faces) on 16 vCPUs (AMD EPYC), summing to 9.6 min.", "r²SCAN relaxation in a fixed cell, 8 runs (cell with vacuum): from 27 s (36 atoms, 12 k-points, 5 steps) to 3.9 min (60 atoms, 12 k-points, 6 steps) on 16 vCPUs, summing to 15 min.", "r²SCAN single point, 8 runs: from 3 s (12 atoms, 5×5×5 k-mesh) to 15 s (24 atoms, 25 k-points, cell with vacuum) on 4 vCPUs (AMD EPYC), summing to 71 s.", "r²SCAN single point, 7 runs (cell with vacuum): from 10 s (36 atoms, 25 k-points) to 28 s (60 atoms, 16 k-points) on 16 vCPUs (AMD EPYC), summing to 2.1 min.", "r²SCAN single point with band energies, 4 runs (cell with vacuum): from 23 s (36 atoms, 25 k-points, bands at 38 k-points) to 1.9 min (60 atoms, 16 k-points, bands at 20 k-points) on 16 vCPUs, summing to 4.0 min.", "r²SCAN single point with band energies, 2 runs (12 atoms, bands at 1 k-point): 3 s (4×4×4 k-mesh) and 3 s (75 k-points) on 4 vCPUs (AMD EPYC).", "HSE06 single point with band energies (12 atoms, 4×4×4 k-mesh, bands at 4 k-points): 21 s on 16 vCPUs (AMD EPYC).", "HSE06 single point, 4 runs (cell with vacuum): from 43 s (24 atoms, 9 k-points) to 3.1 min (36 atoms, 6 k-points) on 16 vCPUs, summing to 7.7 min.", "Together these used 10 vCPU-hours.", "These runs were for 4 cuts of its faces together."]}}